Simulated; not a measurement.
{"formula": "PtAu2Bi4", "space_group": "Cmmm", "property": "plasma frequency and Fermi velocity", "method": {"name": "r²SCAN+rVV10", "program": "The DFT code and BoltzTraP2 26.3.1", "known_error": "In our tests on 28 metals, its plasma frequencies missed the measured ones by 13% in the median and were mostly too high, most of all in the magnets Fe and FeSn, at 1.7 and 2.6 times the measured."}, "notes": ["BoltzTraP2 interpolated the bands from 9504 irreducible k-points. The sums over the Fermi surface are at 300 K, without spin–orbit coupling. The plasma frequency is Drude's, unscreened. All electrons are taken to have one mean free path λ, which isn't calculated. Correlations that make electrons heavier are left out."], "structure": {"cell": {"a": 4.794, "b": 15.796, "c": 4.995}, "sites": [["Pt", "2a", 0, 0, 0], ["Au", "4j", 0, 0.2932, 0.5], ["Bi", "4i", 0, 0.394, 0], ["Bi", "4j", 0, 0.1053, 0.5]], "relaxed_in": "r²SCAN+rVV10", "starting_structure": "a calculated one from the Alexandria database"}, "values": {"plasma_frequency_eV": 4.91, "rms_fermi_velocity_1e5_m_per_s": 7.64, "resistivity_times_mean_free_path_1e-16_ohm_m2": 16.7, "lowest_plasma_frequency_eV": 3.96, "highest_plasma_frequency_eV": 5.59, "resistivity_times_mean_free_path_along_best_axis_1e-16_ohm_m2": 13.3, "resistivity_times_mean_free_path_along_worst_axis_1e-16_ohm_m2": 25.5}, "ground_state": {"method": "r²SCAN+rVV10", "program": "dft", "energy_above_hull_meV_per_atom": 115, "magnetic_order": "none"}, "notes_on_the_results": {"notes": ["The plasma frequency is 5.59 eV along c, 5.05 along a and 3.96 along b, with a root mean square of 4.91. On their own k-mesh, these sums have 0.43 states per eV and atom at the Fermi level.", "The resistivity times λ is 13.3 × 10⁻¹⁶ Ω m² along c, 15.2 along a and 25.5 along b, with a harmonic mean of 16.7."]}, "run_times": {"this_property": ["r²SCAN+rVV10 single point with band energies, 18 runs (7 atoms, 240 k-points): from 9 s (bands at 84 k-points) to 51 s (bands at 1,584 k-points) on 16 vCPUs, summing to 7.0 min.", "BoltzTraP2, band interpolation and Boltzmann transport, 4 runs (7 atoms, 6 bands): from 12 s (190 irreducible k-points) to 18 s (1,210 irreducible k-points) on 4 vCPUs (Intel Xeon), summing to 55 s.", "BoltzTraP2, band interpolation and Boltzmann transport, 2 runs (7 atoms, 6 bands): 38 s (3,500 irreducible k-points) and 4.8 min (9,504 irreducible k-points) on 32 vCPUs (Intel Xeon).", "Together these used 4.9 vCPU-hours."]}}